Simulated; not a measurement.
{"formula": "Cu2AlTe3", "space_group": "Cc", "property": "relaxed structure and formation energy", "method": {"name": "r²SCAN+rVV10", "program": "dft", "known_error": "On compounds with a large volume per atom in our tests, it missed measured formation enthalpies by 0.06 eV per atom and volumes by 1.7% on average. Its competing phases and elements may have used any of our builds. Put on one zero, their energies agreed within 0.13 meV per atom in nine of ten, but about one magnetic run in fifty ended in another state."}, "notes": ["A learned potential took the relaxation's first steps, and DFT finished it. No distortion of lower symmetry was looked for, except any that an order of spins or orbitals brings, so the crystal may be unstable against one.", "The values with spin–orbit coupling rest on a further run, with no atom moved. All the others leave it out.", "The hull is built from a list of measured and predicted phases of these elements, in the same method. Most of those were relaxed by a learned potential and then loosely by DFT, which in a few left the potential's cell as it was.", "In our tests the cohesive energies of 22 transition metals missed by 0.4 eV per atom on average, and a compound carries its elements' errors in proportion.", "The states at the Fermi level are averaged over about 0.1 eV.", "A label such as Cu1 counts that element's sites, in the structure's order.", "The formation energy is relative to fcc Cu, fcc Al and trigonal Te.", "Our list of phases has no other structure of this formula, so none was compared."], "values": {"formation_energy_eV_per_atom": -0.282, "energy_above_hull_meV_per_atom": 6, "cohesive_energy_eV_per_atom": 3.54, "band_gap_eV": 0.0, "states_at_fermi_level_per_eV_per_atom": 0.43, "unenhanced_sommerfeld_coefficient_mJ_per_K2_per_mol_of_atoms": 1.01, "density_g_per_cm3": 5.67, "volume_Å3_per_atom": 26.19, "magnetic_order": "none", "formation_energy_with_spin_orbit_eV_per_atom": -0.276, "band_gap_with_spin_orbit_eV": 0.0, "states_at_fermi_level_with_spin_orbit_per_eV_per_atom": 0.41, "dimensions_of_bonding": 3, "is_polar": true, "nearest_neighbours_Å": {"Cu–Te": 2.53, "Al–Te": 2.61}, "neighbours": {"Cu1": "4 Te (3 at 2.53 and 1 at 2.57 Å) [CuTe₄ tetrahedron]", "Cu2": "4 Te (3 at 2.54 and 1 at 2.56 Å) [CuTe₄ tetrahedron]", "Al": "4 Te (1 at 2.61, 1 at 2.62 and 2 at 2.65 Å) [AlTe₄ tetrahedron, angles 106 to 112°]", "Te1": "2 Cu at 2.56 and 2.57 Å and 2 Al at 2.65 Å", "Te2": "3 Cu (1 at 2.53 and 2 at 2.54 Å) and 1 Al at 2.62 Å", "Te3": "3 Cu (2 at 2.53 and 1 at 2.54 Å) and 1 Al at 2.61 Å"}, "lowest_mixture_of_other_formulas": [{"formula": "CuAlTe2", "space_group": "I-42d", "share_of_atoms": 0.667, "formation_energy_eV_per_atom": -0.398, "structure_is_from": "the Materials Project"}, {"formula": "CuTe", "space_group": "Pmmn", "share_of_atoms": 0.333, "formation_energy_eV_per_atom": -0.069, "structure_is_from": "the Materials Project"}], "energy_above_that_mixture_meV_per_atom": 6}, "structure": {"cell": {"a": 7.31, "b": 12.611, "c": 7.232, "beta": 109.5}, "sites": [["Cu", "4a", 0, 0.0825, 0], ["Cu", "4a", 0.0086, 0.2495, 0.5013], ["Al", "4a", 0.0127, 0.4134, 0.0105], ["Te", "4a", 0.3734, 0.0869, 0.1218], ["Te", "4a", 0.3769, 0.2558, 0.6295], ["Te", "4a", 0.3914, 0.4157, 0.1291]], "relaxed_in": "r²SCAN+rVV10", "before_relaxation": {"source": "a calculated one from the Alexandria database", "space_group": "Cc", "cell": {"a": 7.404, "b": 12.78, "c": 7.323, "beta": 109.44}, "sites": [["Cu", "4a", 0, 0.0824, 0], ["Cu", "4a", 0.0089, 0.2497, 0.5009], ["Al", "4a", 0.0131, 0.4136, 0.0109], ["Te", "4a", 0.3736, 0.0867, 0.1226], ["Te", "4a", 0.3771, 0.2554, 0.6291], ["Te", "4a", 0.3911, 0.4155, 0.1289]]}}, "notes_on_the_results": {"notes": ["Through its 4 Te, each Cu shares corners with 7 Cu (Cu–Te–Cu 111 to 113°) and 5 Al. Through its 4 Te, Al shares corners with 10 Cu and 2 Al (Al–Te–Al 106°).", "The relaxed crystal is itself among the listed phases, one from Alexandria.", "No lower state came from starting with parallel or opposed spins."]}, "run_times": {"relaxation_and_ground_state": ["The learned potential PET-MAD, first guess at the structure, which DFT may not use (12 atoms): 16 s on 4 vCPUs (AMD EPYC).", "r²SCAN+rVV10 single point (12 atoms, 36 k-points, spin-polarised): 37 s on 4 vCPUs (AMD EPYC).", "r²SCAN+rVV10 single point, 11 runs: from 8 s (12 atoms, 120 k-points, light settings) to 60 s (24 atoms, 60 k-points, spin-polarised, light settings) on 16 vCPUs, summing to 4.3 min.", "r²SCAN+rVV10 relaxation (12 atoms, 5×5×5 k-mesh, 5 steps): 21 s on 16 vCPUs (AMD EPYC).", "r²SCAN+rVV10 single point with band energies (12 atoms, 160 k-points, bands at 241 k-points): 35 s on 16 vCPUs (AMD EPYC).", "r²SCAN+rVV10 single point with density of states (12 atoms, 4×4×4 k-mesh, 8×8×8 k-mesh for the density of states): 19 s on 16 vCPUs (AMD EPYC).", "r²SCAN+rVV10+SOC single point with density of states (12 atoms, 4×4×4 k-mesh, 8×8×8 k-mesh for the density of states): 89 s on 16 vCPUs (AMD EPYC).", "Together these used 1.9 vCPU-hours."]}}